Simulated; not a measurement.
{"formula": "NaLiTeCl6", "space_group": "P-31c", "property": "refractive index and optical absorption", "method": {"name": "r²SCAN+rVV10 by independent particles, moved to HSE06's gap, without excitons, local fields, phonons or spin–orbit coupling", "program": "dft", "known_error": "In our tests on 54 crystals with direct gaps over 1.2 eV, it missed the refractive index measured below the gap by 3% on average, while Abbe numbers were about a quarter too high, and absorption near the edge was often only half the measured."}, "notes": ["If p, d or f levels of Te form a band edge, spin–orbit coupling mixes them, which can brighten a weak or forbidden transition, though not one that parity forbids.", "The onsets share the error of HSE06's gap. In our tests on 150 semiconductors to which it gave 1 to 4 eV, HSE06 missed the measured gap by 0.3 eV on average, and was up to about 1 eV too narrow in ionic ones.", "Coordinates of k are in the reciprocal axes of the conventional cell.", "The remaining notes are on the crystal's structure and ground state.", "The gap of a halide in r²SCAN+rVV10 is typically 25 to 35% too narrow, by our tests.", "With spin–orbit coupling a gap in r²SCAN+rVV10 is usually too narrow, so it needn't be nearer the real one than the gap without."], "caution": "Some of these results are doubtful; see the notes after them.", "values": {"refractive_index_at_long_wavelengths": 2.05, "electronic_permittivity": 4.2, "refractive_index_at_589_nm": 2.16, "refractive_index_at_589_nm_by_polarisation": {"across c": 2.17, "along c": 2.14}, "birefringence_at_long_wavelengths": 0.032, "birefringence_at_589_nm": 0.037, "abbe_number": 12, "onset_of_direct_absorption_at_1_per_μm_eV": 4.0, "onset_above_band_gap_eV": 0.06, "onset_of_direct_absorption_at_10_per_μm_eV": 4.0, "direct_absorption_at_589_nm_per_μm": 0, "efficiency_of_an_ideal_solar_cell_0.5_μm_thick_by_direct_absorption_percent": 0.0}, "structure": {"cell": {"a": 6.484, "c": 12.109}, "sites": [["Na", "2b", 0, 0, 0], ["Li", "2c", "1/3", "2/3", 0.25], ["Te", "2d", "2/3", "1/3", 0.25], ["Cl", "12i", -0.0018, 0.354, 0.6303]], "relaxed_in": "r²SCAN+rVV10", "starting_structure": "a calculated one from the Alexandria database"}, "ground_state": {"method": "r²SCAN+rVV10", "program": "dft", "energy_above_hull_meV_per_atom": 9, "magnetic_order": "none"}, "notes_on_the_results": {"notes": ["Every transition is moved up by 0.57 eV, which makes the least direct gap 4.00 eV, as in HSE06. The band gap in HSE06 is 3.94 eV, and without phonons nothing is absorbed between the two.", "The transition across r²SCAN+rVV10's least direct gap, at a point near k = (0.37, 0, 0), is weak: its Kane energy 2|p|²/m is 0.51 eV, as a mean over polarisations (0.46 across c and 0.62 along c). The first transition at that point whose mean Kane energy is 1 eV or more lies 0.15 eV higher. But absorption is strong just above that gap, so the transition across the least direct gap doesn't describe the edge.", "Up to 11 eV, the mean ε₂, smoothed by 0.1 eV, has peaks of 14 at 4.2 eV and 8.0 at 6.2 eV.", "Spin–orbit coupling, which is left out, narrows the least direct gap by 0.36 eV, and may move the onsets by as much."]}, "run_times": {"this_property": ["HSE06 single point with band energies (18 atoms, 18 k-points, bands at 5 k-points): 37 s on 16 vCPUs (Intel Xeon).", "r²SCAN+rVV10 single point with independent-particle optics (18 atoms, 48 k-points, 151 bands, k·p interpolation between the k-points): 67 s on 4 vCPUs (Intel Xeon).", "r²SCAN+rVV10 single point with independent-particle optics (18 atoms, 48 k-points, 1 k-point for the optics, 36 empty bands): 41 s on 4 vCPUs (Intel Xeon).", "Together these used 17 vCPU-minutes."]}}